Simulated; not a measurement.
{"formula": "YAg2Sb2", "space_group": "Cmcm", "property": "Mössbauer parameters", "of": {"nucleus": "121Sb"}, "method": {"name": "r²SCAN", "program": "dft", "known_error": "In our tests its isomer shifts missed 16 measured ones by 0.5 mm/s on average, and its quadrupole couplings missed 83 measured ones of various elements, three of them Sb's, by 10% in the median."}, "notes": ["The parameters are for atoms at rest. Velocities are for the γ ray of 37.13 keV. The coupling is eQVzz, for the ground level's tabulated quadrupole moment Q of −543 mb (Stone, IAEA, INDC(NDS)-0833, 2021). A site's number counts its element's sites in the structure's order.", "The isomer shift is against InSb, from the density at the nucleus by a straight line that is fitted to the measured shifts of 16 sites. In our tests that line put InSb itself at +0.47 mm/s, and not at zero. How well it ranks similar crystals hasn't been tested.", "Spin–orbit coupling is left out, which can move the gradients at and beside Sb. In our tests it moved some heavy elements' by next to nothing, and Bi's in Bi₂Se₃ by over half."], "structure": {"cell": {"a": 4.313, "b": 24.993, "c": 4.292}, "sites": [["Y", "4c", 0, 0.1522, 0.25], ["Ag", "4c", 0, 0.5383, 0.25], ["Ag", "4c", 0, 0.9608, 0.25], ["Sb", "4c", 0, 0.3848, 0.25], ["Sb", "4c", 0, 0.7502, 0.25]], "relaxed_in": "r²SCAN", "starting_structure": "a calculated one from the Alexandria database"}, "values": {"sites": {"Sb1": {"isomer_shift_mm_per_s": 0.74, "quadrupole_coupling_mm_per_s": -10.47, "Vzz_1e21_V_per_m2": 23.9, "asymmetry": 0.04, "Vzz_axis": "along b"}, "Sb2": {"isomer_shift_mm_per_s": -1.13, "quadrupole_coupling_mm_per_s": 14.45, "Vzz_1e21_V_per_m2": -33.0, "asymmetry": 0.02, "Vzz_axis": "along b"}}, "mean_isomer_shift_mm_per_s": -0.19}, "ground_state": {"method": "r²SCAN", "program": "dft", "energy_above_hull_meV_per_atom": 25, "magnetic_order": "none"}, "notes_on_the_results": {"notes": ["By Löwdin's projections, Sb1's valence shell holds 1.62 s and 3.95 p electrons, of which the p orbital along the axis of Vzz holds 1.20 electrons, and the two across it 1.38 each on average; Sb2's valence shell holds 1.66 s and 3.42 p electrons, of which the p orbital along the axis of Vzz holds 1.38 electrons, and the two across it 1.02 each on average. These counts move charge from anions to cations, so they compare only between sites with like neighbours, and to about 0.03 electron. In our tests such counts followed large changes of a gradient, but not always those of about 10%. In a few test crystals an s electron was worth about −19 mm/s of shift, and a p electron +1."]}, "run_times": {"this_property": ["r²SCAN single point with electric field gradients, 2 runs (10 atoms): 15 s (810 k-points) and 29 s (1,760 k-points) on 16 vCPUs (AMD EPYC).", "r²SCAN single point (10 atoms, 384 k-points): 53 s on 4 vCPUs (AMD EPYC).", "Together these used 15 vCPU-minutes."]}}